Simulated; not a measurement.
{"formula": "NaPuWO4(SO4)", "space_group": "I-4", "property": "relaxed structure and formation energy", "method": {"name": "r²SCAN", "program": "dft", "known_error": "On compounds of Pa to Cm in our tests, with or without rVV10, it missed over 50 measured formation enthalpies by 0.07 to 0.08 eV per atom and 147 volumes by 2.2% on average."}, "notes": ["A learned potential took the relaxation's first steps, and DFT finished it. No distortion of lower symmetry was looked for, except any that an order of spins or orbitals brings, so the crystal may be unstable against one.", "The values with spin–orbit coupling rest on a further run, with no atom moved and the spins started along c. All the others leave it out. With Pa to Cm we haven't tested the coupling's effect on the formation energy against measurement, and it can differ much between functionals and between programs.", "The hull is built from a list of measured and predicted phases of these elements, in the same method. Most of those were relaxed by a learned potential and then loosely by DFT, which in a few left the potential's cell as it was.", "In our tests the cohesive energies of 22 transition metals missed by 0.4 eV per atom on average, and a compound carries its elements' errors in proportion.", "In our tests the cohesive energies of Th to Cm missed by up to 1 eV per atom.", "The density takes Pu's mass number as 244.", "A label such as O1 counts that element's sites, in the structure's order.", "Our list of phases has no other structure of this formula, so none was compared.", "A partly filled 5f shell has several states in r²SCAN, and a calculation can end in one that is up to 0.1 eV per atom above the lowest, with another gap and another ranking of the magnetic orders.", "The moments on plutonium are the spins alone, without the orbital moment, which opposes the spin and is usually as large or larger. The real moments on plutonium, and their order, may be quite different, or they may vanish. With five 5f electrons plutonium's real moment is about 1 μB at most, and with six it is zero, so a larger spin here doesn't mean a larger real moment.", "Plutonium has no stable isotope, so this crystal is radioactive.", "r²SCAN can choose the wrong magnetic order, or give one to a crystal that really has none."], "caution": "Some of these results are doubtful; see the notes after them.", "values": {"formation_energy_eV_per_atom": -2.382, "energy_above_hull_meV_per_atom": 17, "cohesive_energy_eV_per_atom": 5.55, "band_gap_eV": 0.61, "gap_is_direct": true, "least_direct_gap_eV": 0.61, "density_g_per_cm3": 6.59, "volume_Å3_per_atom": 12.83, "magnetic_order": "ferromagnetic", "kind_of_order_is_decided_in_this_method": false, "net_moment_μB_per_formula_unit": 5.0, "formation_energy_with_spin_orbit_eV_per_atom": -2.365, "band_gap_with_spin_orbit_eV": 0.56, "dimensions_of_bonding": 3, "is_polar": false, "nearest_neighbours_Å": {"S–O": 1.49, "W–O": 1.78, "Pu–O": 2.39, "Na–O": 2.48}, "neighbours": {"Na": "8 O (4 at 2.48 and 4 at 2.67 Å) [NaO₈ triangular dodecahedron]", "Pu": "8 O (4 at 2.39 and 4 at 2.58 Å) [PuO₈ triangular dodecahedron]", "W": "4 O at 1.78 Å [WO₄ tetrahedron]", "S": "4 O at 1.49 Å", "O1": "1 W at 1.78 Å, 1 Pu at 2.39 Å and 1 Na at 2.48 Å", "O2": "1 S at 1.49 Å, 1 Pu at 2.58 Å and 1 Na at 2.67 Å"}, "shortest_distances_of_other_pairs_Å": {"Na–W": 3.63, "Na–Pu": 3.89, "Pu–W": 3.89}, "lowest_mixture_of_other_formulas": [{"formula": "WO3", "space_group": "Pbcn", "share_of_atoms": 0.333, "formation_energy_eV_per_atom": -2.313, "structure_is_from": "the Materials Project"}, {"formula": "Na2SO4", "space_group": "Fddd", "share_of_atoms": 0.292, "formation_energy_eV_per_atom": -1.969, "structure_is_from": "the Materials Project"}, {"formula": "PuO2", "space_group": "Fm-3m", "share_of_atoms": 0.188, "formation_energy_eV_per_atom": -3.581, "structure_is_from": "the Materials Project"}, {"formula": "Pu2(SO4)3", "space_group": "C2/c", "share_of_atoms": 0.177, "formation_energy_eV_per_atom": -2.158, "structure_is_by_analogy": true}, {"formula": "S", "share_of_atoms": 0.01}], "energy_above_that_mixture_meV_per_atom": 17}, "structure": {"cell": {"a": 5.138, "c": 11.662}, "sites": [["Na", "2a", 0, 0, 0], ["Pu", "2c", 0, 0.5, 0.25], ["W", "2b", 0, 0, 0.5], ["S", "2d", 0, 0.5, 0.75], ["O", "8g", 0.1271, 0.2608, 0.4162], ["O", "8g", 0.1313, 0.7005, 0.8216]], "relaxed_in": "r²SCAN", "before_relaxation": {"source": "a calculated one from the Open Quantum Materials Database", "space_group": "I-4", "cell": {"a": 5.106, "c": 11.584}, "sites": [["Na", "2a", 0, 0, 0], ["Pu", "2c", 0, 0.5, 0.25], ["W", "2b", 0, 0, 0.5], ["S", "2d", 0, 0.5, 0.75], ["O", "8g", 0.1351, 0.2638, 0.4161], ["O", "8g", 0.1358, 0.7, 0.8225]]}}, "notes_on_the_results": {"notes": ["Through its 8 O, Na shares edges with 4 Pu, and corners with 4 W and 4 S. Through its 8 O, Pu shares edges with 4 Na, and corners with 4 W and 4 S. Through its 4 O, W shares corners with 4 Na and 4 Pu. Through its 4 O, S shares corners with 4 Na and 4 Pu.", "The formation energy is relative to bcc Na, distorted δ-Pu (not its usual form, antiferromagnetic in r²SCAN, unlike the real metal), bcc W, orthorhombic S₈ and O₂ molecules.", "The magnetic order is undecided, since the lowest states are too close to rank with confidence.", "The gap depends on the order: in r²SCAN and on the same k-points, another state, with opposed spins and no net moment, has a gap that is 0.11 eV wider.", "A distortion to a lower symmetry strains the crystal by up to 0.5% and shifts atoms by up to 0.02 Å, which is averaged out in the structure that is given.", "The band gap is direct, at Γ. Both edges of the gap belong to the majority spin. r²SCAN puts the filled 5f levels of plutonium too high and the empty ones too low, so the real gap may be much wider than r²SCAN's, as it was by 1.5 to 2 eV in our tests of three dioxides.", "Spin–orbit coupling changes the gap by at most a third, and on average narrows the direct gaps by under a third of the least one, so the bands are taken not to be inverted by it."]}, "run_times": {"relaxation_and_ground_state": ["The learned potential PET-OMat, first guess at the structure, which DFT may not use (12 atoms): 13 s on 4 vCPUs (AMD EPYC).", "r²SCAN single point, 10 runs (12 atoms, spin-polarised): from 41 s (75 k-points, light settings) to 1.9 min (75 k-points) on 4 vCPUs (Intel Xeon), summing to 14 min.", "r²SCAN single point, 12 runs (spin-polarised): from 14 s (24 atoms, 48 k-points, light settings) to 5.7 min (24 atoms, 128 k-points) on 16 vCPUs, summing to 14 min.", "r²SCAN relaxation, 4 runs (spin-polarised): from 1.9 min (12 atoms, 245 k-points, 8 steps) to 11 min (24 atoms, 80 k-points, 8 steps) on 16 vCPUs (Intel Xeon), summing to 21 min.", "r²SCAN single point with band energies, 2 runs (12 atoms, 256 k-points, spin-polarised): 1.8 min (bands at 23 k-points) and 2.1 min (bands at 222 k-points) on 16 vCPUs (Intel Xeon).", "r²SCAN single point with band energies (12 atoms, 75 k-points, bands at 17 k-points, spin-polarised): 2.1 min on 4 vCPUs (Intel Xeon).", "r²SCAN+SOC single point with band energies, 2 runs (12 atoms, 75 k-points): 2.6 min (bands at 17 k-points) and 3.6 min (with a search for the band edges over many further k-points) on 16 vCPUs (Intel Xeon).", "Together these used 13 vCPU-hours."]}}